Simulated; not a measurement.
{"formula": "Cs3VCl6", "space_group": "P2_1/c", "property": "Bader charges", "method": {"name": "r²SCAN+U+rVV10 (U = 1 eV on V), with Bader's analysis of the density", "program": "our DFT code", "known_error": "In our tests on over 100 crystals, our DFT code's and VASP's mean charges of an element differed by 0.01 e in the median, and by about 0.3 e at most, in perchlorates, where our DFT code's match a calculation with all the electrons."}, "notes": ["A Bader charge is not an oxidation state: in a salt it's usually smaller, and in an alloy it also counts how the atoms share the space.", "Our own script averages the atoms' charges, and gives any maximum of the density on a bond between two like atoms of a non-metal or metalloid to those atoms.", "The remaining notes are on the crystal's structure and ground state.", "In our tests on five chlorides and bromides, the gap in r²SCAN with a U was up to 1.5 eV too narrow.", "r²SCAN+U+rVV10 can choose the wrong magnetic order, or give one to a crystal that really has none."], "caution": "The crystal's structure or ground state is in some doubt; see the notes after the results.", "values": {"mean_charges_e": {"Cs": 0.87, "V": 1.81, "Cl": -0.74}, "mean_basin_volumes_Å3": {"Cs": 38.9, "V": 9.3, "Cl": 34.0}}, "structure": {"cell": {"a": 7.534, "b": 8.071, "c": 13.462, "beta": 124.22}, "sites": [["Cs", "2a", 0, 0, 0], ["Cs", "4e", 0.2744, 0.0614, 0.7526], ["V", "2d", 0.5, 0, 0.5], ["Cl", "4e", 0.2233, 0.02, 0.2898], ["Cl", "4e", 0.2631, 0.6553, 0.0306], ["Cl", "4e", 0.3803, 0.2541, 0.537]], "relaxed_in": "r²SCAN+U+rVV10 (U = 1 eV on V)", "starting_structure": "a calculated one from the Alexandria database"}, "ground_state": {"method": "r²SCAN+U+rVV10", "program": "our DFT code", "energy_above_hull_meV_per_atom": 38, "magnetic_order": "ferromagnetic", "kind_of_order_is_decided_in_this_method": false}, "notes_on_the_results": {"notes": ["The basins leave out 2% of the cell, where the density is under 0.001 electrons per bohr³.", "The remaining notes are on the crystal's structure and ground state.", "The crystal lies 38 meV per atom above another structure of this formula, one built by analogy with a form of Cs₃ErCl₆, in space group C2/c.", "The magnetic order is undecided, since the lowest states are too close to rank with confidence. The spins lie 7.5 Å or more apart and hardly couple, so they would be paramagnetic at all but the lowest temperatures."]}, "run_times": {"this_property": ["Our DFT code, r²SCAN+U+rVV10 single point with Bader charges (20 atoms, 60 k-points, spin-polarised): 61 s on 16 vCPUs (AMD EPYC)."]}}